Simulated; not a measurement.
{"reaction": "PH3 + HF → PH2F + H2", "what": "Exchange of H in phosphine with HF, in the gas", "about": "Each species is calculated as one uncharged molecule in vacuum, in its lowest form found, whatever its form in a real solid, liquid or vapour. Molecules are chosen to fill series, and some have never been made.", "series": ["Exchange of H in MH3 with HF, in the gas", "Exchange of X in PX3 with HF, in the gas", "Exchange of H in PH3 with a co-reactant, in the gas"], "method": {"program": "The DFT code, in Gaussian basis sets, with all electrons and scalar relativity (X2C).", "structures": "Shapes, conformers and spins were searched with the learned potential OrbMol-v2. The lowest few of each spin were then relaxed in PBE0-D3(BJ), which also gave the harmonic vibrations. That used x2c-TZVPPall on C and H, and the energies' basis on other atoms.", "energies": "Single points on those structures, each with a search for lower electronic states, in x2c-TZVPPall (quadruple zeta from K on) with added diffuse functions, and with no counterpoise correction. Open shells are unrestricted, and so is a singlet where that lowers it. Each species has the spin that is lowest in ωB97M-V, which is the main method. ωB97M(2) is a double hybrid.", "CCSD(T)": "On restricted Hartree–Fock orbitals, in x2c-TZVPPall, plus MP2's change on going to x2c-QZVPPall with added diffuse functions. Hf to Hg instead have cc-pwCVTZ-PP and cc-pwCVQZ-PP, with core potentials. The valence is correlated, with any shells just under it, and the rest is frozen. It isn't extrapolated to a complete basis.", "thermal_terms": "An ideal gas at 1 bar, of rigid rotors with PBE0-D3(BJ)'s unscaled harmonic vibrations. The entropy of modes under about 100 cm⁻¹ is damped by Grimme's formula. Only one conformer counts, so entropies and free energies of floppy molecules are rough. All the methods share these terms, and the spin–orbit shift.", "charges_and_bond_orders": "Intrinsic charges and spin populations come from the DFT code's own form of intrinsic atomic orbitals, and bond orders are Wiberg–Mayer indices in similar orbitals.", "spin_orbit_coupling": "Only degenerate radicals' first-order lowering is counted, from their PBE0 orbitals, or for a free atom from the DFT code's built-in PBE atom."}, "check_against_measurements": "On 30 measured exchange enthalpies (nearly all the mean, per ligand, of replacing all of a centre's halides, methyls or hydrides with HF or water), ωB97M-V is off by a mean of 5 kJ/mol (11%), and passes the marks that were set beforehand. Its changes between like molecules are 19% off, and 58 of the 58 clear ones have the right sign. The other methods' mean errors are PBE0-D3(BJ) 15% on 32, r²SCAN-D4 10% on 32, ωB97M(2) 9.7%, CCSD(T) 7.6%. Cases that the two ωB97M functionals were probably fitted to don't count for those.", "check_of_the_search": "Of 139 random reactions that were searched again, with 2.5 times the effort and other random starts, 0 of 263 species and 2 of 32 saddles came out over 4 kJ/mol lower. The largest fall in a barrier was 41 kJ/mol (13%). The reaction enthalpies moved by a mean of 0.1 kJ/mol (0.04%). That leaves out 1 whose repeat hadn't ended.", "products_less_reactants": {"enthalpy_at_298_K_kJ_per_mol": {"ωB97M-V": 9.5, "PBE0-D3(BJ)": 20.4, "r²SCAN-D4": 10.5, "ωB97M(2)": 13.0, "CCSD(T)": 15.7}, "agreement": "The 5 values agree on its sign. They span 11 kJ/mol, or 114% of ωB97M-V's.", "its_parts_kJ_per_mol": {"ωB97M-V electronic energy": 19.3, "spin–orbit shift": 0.0, "PBE0-D3(BJ) zero-point energy": -10.1, "heating to 298 K": 0.3}, "PBE0-D3(BJ)_entropy_at_298_K_J_per_mol_K": -10, "ωB97M-V_Gibbs_energy_at_1_bar_kJ_per_mol": {"298 K": 12, "500 K": 14, "700 K": 15}, "D3(BJ)_dispersion's_part_of_PBE0's_value_kJ_per_mol": -0.2}, "barrier": {"path": "One step, in the reactant's spin, in which one molecule of the co-reactant binds to the centre, and passes a hydrogen to the leaving ligand's donor atom. No other mechanism was searched, and one may be faster. Any complex of the two reactants isn't calculated here. Where a Lewis acid meets a base such as NH3 or H2O, the barrier from their complex can be higher by 100 kJ/mol or more.", "search": "It's the lowest found in 16 tries with the learned potential OrbMol-v2, refined in PBE0-D3(BJ). It was followed downhill to both sides in PBE0-D3(BJ) too.", "check_against_measurements": "This kind of step is unchecked, as the check had no such case. A check on 9 measured activation energies (of β-hydride elimination from alkyls of B, Al and Ga, and of the decay of SiH4, Si2H6 and GeH4) missed its marks, as only 5 gave a saddle in PBE0. With ωB97M-V added for such saddles, 9 of the same cases give one, and ωB97M-V is off by a mean of 10 kJ/mol (6.3%), and most on Si2H6, whose saddle lies under its products. Its changes between like molecules are 83% off, and too few are clear for a verdict.", "from_the_separate_reactants_to_the_saddle_without_tunnelling": {"enthalpy_at_298_K_kJ_per_mol": {"ωB97M-V": 254.8, "PBE0-D3(BJ)": 249.8, "r²SCAN-D4": 240.3, "ωB97M(2)": 263.9, "CCSD(T)": 273.6}, "agreement": "The 5 values agree on its sign. They span 33 kJ/mol, or 13% of ωB97M-V's.", "its_parts_kJ_per_mol": {"ωB97M-V electronic energy": 262.6, "spin–orbit shift": 0.0, "PBE0-D3(BJ) zero-point energy": -2.0, "heating to 298 K": -5.9}, "PBE0-D3(BJ)_entropy_at_298_K_J_per_mol_K": -112, "ωB97M-V_Gibbs_energy_at_1_bar_kJ_per_mol": {"298 K": 288, "500 K": 312, "700 K": 336}, "D3(BJ)_dispersion's_part_of_PBE0's_value_kJ_per_mol": -2.8}, "saddle_in_PBE0-D3(BJ)": {"imaginary_wavenumber_cm⁻¹": 1339, "breaking": [{"bond": "F–H", "length_Å": 1.293, "order": 0.24}, {"bond": "P–H", "length_Å": 1.738, "order": 0.37}], "forming": [{"bond": "H–H", "length_Å": 0.905, "order": 0.47}, {"bond": "P–F", "length_Å": 1.963, "order": 0.34}], "moving_hydrogen's_intrinsic_charge_e": 0.27, "centre's_intrinsic_charge_e": 0.41, "atoms_Å": "P 0.000 0.000 0.000; H 1.398 -0.036 0.317; H 0.577 1.635 -0.130; H -0.306 -0.547 1.275; F -1.356 1.273 0.627; H -0.252 1.791 0.198"}}, "rates": {"method": "Transition-state theory for this one path, with no tunnelling or recrossing, for a free precursor molecule in 100 Pa of the co-reactant. It's capped where the step or its reverse would outrun the collisions of hard spheres 5 Å across. Where the two bind by over about 90 kJ/mol, most of the precursor can be held as their complex, and reacts more slowly than this. It's the forward rate alone, in the high-pressure limit, so a small molecule at a reactor's pressure can be far slower, and a surface far faster. The rates aren't checked against measurements, and an error of 10 kJ/mol changes one 8-fold at 300 °C. The methods share their entropies, whose error can be tenfold too, and isn't in the spread.", "200 °C": {"log10_of_the_rate_per_s": {"ωB97M-V": -24.1, "PBE0-D3(BJ)": -23.5, "r²SCAN-D4": -22.5, "ωB97M(2)": -25.1, "CCSD(T)": -26.2}, "spread_across_methods_in_powers_of_ten": 3.7, "in_ωB97M-V": {"set_by": "the saddle", "ΔH_kJ_per_mol": 254, "log10_of_the_prefactor_of_exp(−ΔH/RT)_per_s": 3.9}}, "300 °C": {"log10_of_the_rate_per_s": {"ωB97M-V": -19.1, "PBE0-D3(BJ)": -18.7, "r²SCAN-D4": -17.8, "ωB97M(2)": -20.0, "CCSD(T)": -20.8}, "spread_across_methods_in_powers_of_ten": 3.0, "in_ωB97M-V": {"set_by": "the saddle", "ΔH_kJ_per_mol": 253, "log10_of_the_prefactor_of_exp(−ΔH/RT)_per_s": 4.0}}, "400 °C": {"log10_of_the_rate_per_s": {"ωB97M-V": -15.7, "PBE0-D3(BJ)": -15.3, "r²SCAN-D4": -14.5, "ωB97M(2)": -16.4, "CCSD(T)": -17.1}, "spread_across_methods_in_powers_of_ten": 2.6, "in_ωB97M-V": {"set_by": "the saddle", "ΔH_kJ_per_mol": 254, "log10_of_the_prefactor_of_exp(−ΔH/RT)_per_s": 4.0}}}, "species": [{"species": "PH3", "name": "phosphine", "formula": "H3P", "spin": "singlet", "starts_relaxed": {"by the learned potential": 16, "by DFT, until clearly higher": 3}, "in_PBE0-D3(BJ)": {"bonds_to_the_centre": [{"ligand": "H", "count": 3, "distances_Å": {"P–H": 1.419}, "bond_order": 1.0, "relaxed_force_constant_N_per_m": 334, "ligand's_intrinsic_charge_e": 0.01}], "angles_degrees": {"H–P–H": [93]}, "centre's_charge_e": {"intrinsic": -0.03, "Bader": 1.5}, "dipole_moment_D": 0.63, "highest_filled_level_eV": -7.89, "orbital_gap_eV": 7.65, "zero_point_energy_kJ_per_mol": 62.8, "entropy_at_298_K_J_per_mol_K": 210, "strongest_harmonic_infrared_bands_[cm⁻¹,km/mol]": [[1002, 17], [1131, 22], [2407, 29], [2418, 100]], "atoms_Å": "P 0.000 0.000 0.000; H 1.240 -0.593 -0.353; H 0.581 1.280 0.195; H 0.134 -0.353 1.368"}}, {"species": "HF", "name": "hydrogen fluoride", "formula": "HF", "smiles": "F", "spin": "singlet"}, {"species": "PH2F", "name": "fluorophosphine", "formula": "H2FP", "spin": "singlet", "starts_relaxed": {"by the learned potential": 16, "by DFT, until clearly higher": 3}, "in_PBE0-D3(BJ)": {"bonds_to_the_centre": [{"ligand": "H", "count": 2, "distances_Å": {"P–H": 1.425}, "bond_order": 0.96, "relaxed_force_constant_N_per_m": 320, "ligand's_intrinsic_charge_e": -0.02}, {"ligand": "F", "count": 1, "distances_Å": {"P–F": 1.608}, "bond_order": 0.71, "relaxed_force_constant_N_per_m": 463, "ligand's_intrinsic_charge_e": -0.53}], "angles_degrees": {"F–P–H": [98], "H–P–H": [91]}, "centre's_charge_e": {"intrinsic": 0.57, "Bader": 1.85}, "dipole_moment_D": 1.32, "highest_filled_level_eV": -7.88, "orbital_gap_eV": 6.89, "zero_point_energy_kJ_per_mol": 51.2, "entropy_at_298_K_J_per_mol_K": 244, "strongest_harmonic_infrared_bands_[cm⁻¹,km/mol]": [[816, 127], [970, 20], [1119, 18], [2360, 71], [2370, 89]], "atoms_Å": "P 0.000 0.000 0.000; H 1.243 -0.574 -0.396; H 0.607 1.276 0.189; F 0.020 -0.478 1.536"}}, {"species": "H2", "name": "hydrogen", "formula": "H2", "smiles": "[H][H]", "spin": "singlet"}], "run_times": ["search over shapes, conformers and spins, with the learned potential OrbMol-v2, 4 runs (2 to 4 atoms): 10 to 15 s each on 4 vCPUs (AMD EPYC).", "PBE0-D3(BJ) relaxations and vibrations, in the DFT code, 4 runs (2 to 4 atoms): 3 to 9 s each on 4 vCPUs (AMD EPYC).", "single points in four functionals, with PBE0's charges and bond orders, in the DFT code, 5 runs (2 to 6 atoms): 9 to 11 s each on 4 vCPUs (AMD EPYC).", "CCSD(T) in a triple-zeta basis, and MP2 in a quadruple-zeta one, in the DFT code, 5 runs (2 to 6 atoms): 3 to 6 s each on 4 vCPUs (AMD EPYC).", "search for the saddle point, with the learned potential OrbMol-v2 (6 atoms): 38 s on 4 vCPUs (AMD EPYC).", "PBE0-D3(BJ) saddle search and vibrations, in the DFT code (6 atoms): 29 s on 4 vCPUs (AMD EPYC)."]}